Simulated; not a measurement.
{"formula": "CuZn2SbSe4", "space_group": "I-42m", "property": "relaxed structure and formation energy", "method": {"name": "r²SCAN+rVV10", "program": "dft"}, "notes": ["A learned potential took the relaxation's first steps, and DFT finished it. No distortion of lower symmetry was looked for, except any that an order of spins or orbitals brings, so the crystal may be unstable against one.", "The values with spin–orbit coupling rest on a further run, with no atom moved. All the others leave it out.", "The hull is built from a list of measured and predicted phases of these elements, in the same method. Most of those were relaxed by a learned potential and then loosely by DFT, which in a few left the potential's cell as it was.", "In our tests the cohesive energies of 22 transition metals missed by 0.4 eV per atom on average, and a compound carries its elements' errors in proportion.", "Our list of phases has no other structure of this formula, so none was compared.", "r²SCAN+rVV10 puts Cu's and Ag's filled d levels too high, so such a compound's gap is typically 0.6 to 1.1 eV too narrow, and can close."], "caution": "Some of these results are doubtful; see the notes after them.", "structure": {"cell": {"a": 5.808, "c": 11.644}, "sites": [["Cu", "2a", 0, 0, 0], ["Zn", "4d", 0, 0.5, 0.25], ["Sb", "2b", 0, 0, 0.5], ["Se", "8i", 0.2212, 0.2212, 0.1343]], "relaxed_in": "r²SCAN+rVV10", "before_relaxation": {"source": "a calculated one from the Alexandria database", "space_group": "I-42m", "cell": {"a": 5.899, "c": 11.839}, "sites": [["Cu", "2a", 0, 0, 0], ["Zn", "4d", 0, 0.5, 0.25], ["Sb", "2b", 0, 0, 0.5], ["Se", "8i", 0.2226, 0.2226, 0.1331]]}}, "values": {"formation_energy_eV_per_atom": -0.403, "energy_above_hull_meV_per_atom": 135, "cohesive_energy_eV_per_atom": 3.04, "band_gap_eV": 0.6, "gap_is_direct": false, "least_direct_gap_eV": 1.21, "density_g_per_cm3": 5.34, "volume_Å3_per_atom": 24.55, "magnetic_order": "none", "formation_energy_with_spin_orbit_eV_per_atom": -0.399, "band_gap_with_spin_orbit_eV": 0.5, "least_direct_gap_with_spin_orbit_eV": 1.14, "dimensions_of_bonding": 3, "is_polar": false, "nearest_neighbours_Å": {"Cu–Se": 2.4, "Zn–Se": 2.47, "Sb–Se": 2.77}, "neighbours": {"Cu": "4 Se at 2.40 Å [CuSe₄ tetrahedron, angles 99 to 115°]", "Zn": "4 Se at 2.47 Å [ZnSe₄ tetrahedron, angles 107 to 114°]", "Sb": "4 Se at 2.77 Å [SbSe₄ tetrahedron]", "Se": "1 Cu at 2.40 Å, 2 Zn at 2.47 Å and 1 Sb at 2.77 Å"}, "lowest_mixture_of_other_formulas": [{"formula": "ZnSe", "space_group": "F-43m", "share_of_atoms": 0.5, "formation_energy_eV_per_atom": -0.828, "structure_is_from": "the Materials Project"}, {"formula": "CuSbSe2", "space_group": "Pnma", "share_of_atoms": 0.5, "formation_energy_eV_per_atom": -0.246, "structure_is_from": "the Materials Project"}], "energy_above_that_mixture_meV_per_atom": 135}, "notes_on_the_results": {"notes": ["With a gap as narrow as this crystal's, r²SCAN+rVV10 can put the wrong valley lowest, as it does in Ge.", "In a separate calculation of its elastic constants at 0 K, a strain lowered the structure's energy, so it came out mechanically unstable. These values are for it undistorted.", "Through its 4 Se, Cu shares corners with 8 Zn and 4 Sb. Through its 4 Se, Zn shares corners with 4 Cu, 4 Zn (Zn–Se–Zn 113°) and 4 Sb. Through its 4 Se, Sb shares corners with 4 Cu and 8 Zn.", "The formation energy is relative to fcc Cu, hcp Zn, rhombohedral Sb and trigonal Se.", "No moments survive from a start with parallel spins.", "The band gap is indirect, from a point near k = (0.34, 0, 0) to a point near k = (0, 0, 0.78). The least direct gap lies at a point near k = (0, 0, 0.55). Here k is in the reciprocal axes of the conventional cell."], "on_the_method": {"known_error": "On compounds with a large volume per atom in our tests, it missed measured formation enthalpies by 0.06 eV per atom and volumes by 1.7% on average. Its competing phases and elements may have used any of our builds. Put on one zero, their energies agreed within 0.13 meV per atom in nine of ten, but about one magnetic run in fifty ended in another state."}}, "run_times": {"relaxation_and_ground_state": ["The learned potential PET-MAD, first guess at the structure, which DFT may not use (8 atoms): 10 s on 4 vCPUs (Intel Xeon).", "r²SCAN+rVV10 single point, 4 runs (8 atoms): from 9 s (75 k-points) to 18 s (256 k-points) on 4 vCPUs (AMD EPYC), summing to 53 s.", "r²SCAN+rVV10 relaxation (8 atoms, 5×5×5 k-mesh, 5 steps): 25 s on 4 vCPUs (AMD EPYC).", "r²SCAN+rVV10 single point with band energies, 3 runs (8 atoms, 147 k-points): from 13 s (bands at 17 k-points) to 25 s (bands at 70 k-points) on 4 vCPUs (AMD EPYC), summing to 54 s.", "r²SCAN+rVV10+SOC single point with band energies (8 atoms, 75 k-points, bands at 12 k-points): 11 s on 16 vCPUs (AMD EPYC).", "Together these used 12 vCPU-minutes."]}}